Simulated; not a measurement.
{"formula": "PrCrO4", "space_group": "I4_1/amd", "property": "effective masses", "method": {"name": "r²SCAN+U without spin–orbit coupling or phonons, as the bare bands' conductivity masses, averaged over each edge's carriers at 300 K", "program": "Our DFT code and BoltzTraP2 26.3.1"}, "notes": ["A carrier's mass is the harmonic mean over directions.", "The distance to the next band is the least at one k-point, among the states within 0.1 eV of the edge.", "Real 4f levels, which are left out, can lie within the gap, and then take the place of a band edge.", "The moments are held in their order, which a real crystal may have lost at 300 K. Another order, even of nearly the same energy, can halve or double a heavy mass.", "Values are capped at 50 mₑ. A heavier mass is only rough, and the interpolation's noise can make it far too light.", "These masses can depend strongly on the U, and with the same U two codes differed by a quarter in one of our tests. Real carriers in such a crystal may hop as small polarons, which are left out.", "Coordinates of k are in the reciprocal axes of the conventional cell.", "The remaining notes are on the crystal's structure and ground state.", "Pr is calculated as trivalent, with its 4f electrons held in the core, so their moment and levels are left out. Its PAW file is pslibrary's, regenerated with an added f projector that was set by agreement with VASP.", "r²SCAN+U can choose the wrong magnetic order, or give one to a crystal that really has none."], "caution": "Some of these results are doubtful; see the notes after them.", "structure": {"origin_choice": 2, "cell": {"a": 7.38, "c": 6.451}, "sites": [["Pr", "4a", 0, 0.75, 0.125], ["Cr", "4b", 0, 0.25, 0.375], ["O", "16h", 0, 0.074, 0.2056]], "relaxed_in": "r²SCAN+U (U = 1 eV on Cr)", "starting_structure": "a measured one from the Crystallography Open Database"}, "values": {"electron_mass_mₑ": 4.4, "electron_masses_by_direction_mₑ": {"in the ab plane": "over 50", "along c": 1.5}, "electron_density_of_states_mass_mₑ": 10, "effective_density_of_conduction_states_at_300_K_per_cm3": 8e+20, "conduction_bottom_at": "zone-boundary point k = (1, 0, 0)", "distance_to_the_next_conduction_band_of_its_spin_eV": 0.8, "hole_mass_mₑ": 5.0, "hole_masses_by_direction_mₑ": {"in the ab plane": 4.8, "along c": 5.6}, "hole_density_of_states_mass_mₑ": 4.4, "effective_density_of_valence_states_at_300_K_per_cm3": 2.3e+20, "valence_top_at": "zone-boundary point k = (1, 0, 0)", "distance_to_the_next_valence_band_of_its_spin_eV": 2.24}, "ground_state": {"method": "r²SCAN+U", "program": "our DFT code", "energy_above_hull_meV_per_atom": 1, "magnetic_order_without_4f_moments": "antiferromagnetic"}, "notes_on_the_results": {"notes": ["Electrons, whose edge lies at the zone-boundary point k = (1, 0, 0): 56 mₑ in the ab plane and 1.53 along c, with a harmonic mean of 4.35. Their density-of-states mass, with all bands and valleys, is 10.1 mₑ. At the edge's own wavevector, the next band of its spin lies 0.85 eV higher. Among the states within 0.1 eV of the edge, that vertical distance falls to about 0.80 eV.", "HSE06 puts the conduction bottom at Γ, so the electrons' masses may differ from these.", "HSE06 puts the valence top at zone-boundary point k = (0.5, 0.5, 0.5), so the holes' masses may differ from these.", "The gap of these bands, 0.47 eV, is well under HSE06's, 1.58, but HSE06 can overstate the gaps of such compounds, so either may be the nearer.", "The real crystal may be a metal, without these band edges.", "The remaining notes are on the crystal's structure and ground state.", "In our tests on oxides of tetravalent or pentavalent Cr, so narrow a gap in r²SCAN with a U was typically a quarter of HSE06's. So it may be several times too narrow, though the only one that we could set against measurement was too wide."], "on_the_method": {"known_error": "We have no test on magnets or on bands as narrow as its electrons' and holes', whose masses depend strongly on the functional and the U, and whose real carriers often hop as small polarons."}}, "run_times": {"this_property": ["Our DFT code, r²SCAN+U single point with band energies, 4 runs (12 atoms, 6×6×6 k-mesh, spin-polarised): from 9 s (bands at 40 k-points) to 34 s (bands at 320 k-points) on 16 vCPUs (AMD EPYC), summing to 88 s.", "BoltzTraP2, band interpolation and Boltzmann transport (12 atoms, 4 bands, 204 irreducible k-points): 6 s on 4 vCPUs (Intel Xeon).", "Together these used 24 vCPU-minutes."]}}